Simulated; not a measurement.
{"formula": "La3GeN", "space_group": "P4/mbm", "property": "plasma frequency and Fermi velocity", "method": {"name": "r²SCAN+rVV10", "program": "The DFT code and BoltzTraP2 26.3.1", "known_error": "In our tests on 28 metals, its plasma frequencies missed the measured ones by 13% in the median and were mostly too high, most of all in the magnets Fe and FeSn, at 1.7 and 2.6 times the measured."}, "notes": ["BoltzTraP2 interpolated the bands from 548 irreducible k-points. The sums over the Fermi surface are at 300 K, without spin–orbit coupling. The plasma frequency is Drude's, unscreened. All electrons are taken to have one mean free path λ, which isn't calculated. Correlations that make electrons heavier are left out.", "These are the figures of the magnetic order that is given, and can change much with that order."], "caution": "The crystal's structure or ground state is in some doubt; see the notes after the results.", "structure": {"cell": {"a": 6.929, "c": 5.23}, "sites": [["La", "2a", 0, 0, 0], ["La", "4h", 0.1883, 0.6883, 0.5], ["Ge", "2d", 0, 0.5, 0], ["N", "2b", 0, 0, 0.5]], "relaxed_in": "r²SCAN+rVV10", "starting_structure": "a calculated one from the Open Quantum Materials Database"}, "values": {"plasma_frequency_eV": 3.11, "rms_fermi_velocity_1e5_m_per_s": 4.04, "resistivity_times_mean_free_path_1e-16_ohm_m2": 21.7, "lowest_plasma_frequency_eV": 2.92, "highest_plasma_frequency_eV": 3.46, "resistivity_times_mean_free_path_along_best_axis_1e-16_ohm_m2": 17.4, "resistivity_times_mean_free_path_along_worst_axis_1e-16_ohm_m2": 24.7, "spin_polarisation_of_current_percent": -2}, "ground_state": {"method": "r²SCAN+rVV10", "program": "dft", "energy_above_hull_meV_per_atom": 25, "magnetic_order": "ferromagnetic", "kind_of_order_is_decided_in_this_method": false}, "notes_on_the_results": {"notes": ["The plasma frequency is 2.92 eV in the ab plane and 3.46 along c, with a root mean square of 3.11.", "The resistivity times λ is 24.7 × 10⁻¹⁶ Ω m² in the ab plane and 17.4 along c, with a harmonic mean of 21.7.", "The mean plasma frequency is 2.18 eV for the majority spin and 2.22 eV for the minority spin, which add in squares. In these sums the two spins have 0.27 and 0.29 states per eV and atom, with root-mean-square velocities of 4.08 and 4.01 × 10⁵ m/s. With one relaxation time, the current's spin polarisation is 2%, in favour of the minority spin.", "The remaining notes are on the crystal's structure and ground state.", "An estimate puts this formula's other structure higher. It rests on a stored DFT result in the DFT code's r²SCAN, shifted by a fit to the scale of the DFT code's r²SCAN+rVV10. Only the shift depends on a structure that a learned potential relaxed.", "The magnetic order is undecided, since the lowest states are too close to rank with confidence. DFT often gives a metal weak moments that the real one lacks, so this one's may not be real."]}, "run_times": {"this_property": ["r²SCAN+rVV10 single point with band energies, 7 runs (10 atoms, 350 k-points, spin-polarised): from 18 s (bands at 42 k-points) to 43 s (bands at 548 k-points) on 16 vCPUs (AMD EPYC), summing to 3.8 min.", "BoltzTraP2, band interpolation and Boltzmann transport, 4 runs (10 atoms): from 3 s (11 bands, 42 irreducible k-points) to 5 s (12 bands, 548 irreducible k-points) on 4 vCPUs (AMD EPYC), summing to 16 s.", "Together these used 62 vCPU-minutes."]}}